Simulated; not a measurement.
{"material": "amorphous Mg₀.₆P₀.₄O₁.₆ on GaN", "family": "amorphous insulators on GaN and silicon carbide", "design": {"channel": "GaN", "host": "Mg", "guest": "P", "share": 0.4, "nitrogen": 0}, "what": "one periodic stack of amorphous Mg₀.₆P₀.₄O₁.₆ and GaN(0001), with two interfaces", "formula": "Ga120Mg30H18N120O89P20", "method": "Quenched from the melt with the learned potential PET-MAD, and partly relaxed in r²SCAN with the channel's inner planes held. The barriers use this stack's line-up, HSE06 edges for the channel, and dielectric-dependent PBE0 edges for the vibrating glass. The channel is two mirrored halves, whose backs are capped with hydrogen and face each other across a gap.", "check_against_measurements": {"summary": "Barriers for holes were compared with 18 photoemission values from three groups, mostly of simple oxides on GaN. A change of insulator within one group's values was 0.63 eV off, against 1.03 eV for predicting no change, but among the metal oxides alone it was hardly better than predicting no change. Barriers for electrons failed the same check (1.6 eV off, no better than no change), and oxynitrides, the interface's own dipole and the other properties are unchecked.", "properties": {"barrier for holes": {"bar": "missed, with an error in a change of 0.63 eV, where 0.5 was allowed and predicting no change gives 1.03", "least_change_taken_as_resolved": "0.65 eV"}}, "failed": {"barrier for electrons": "an error in a change of 1.63 eV, against a bar of 0.50 and 1.60 for predicting no change"}}, "known_limit": "Against 12 measured cases on GaN and SiC, ten of this method's conduction edges were within about 0.8 eV, as often high as low. MgO's was about 3 eV too low, and that of an oxide of Al and Ti 1.5 eV too high. So a change in the barrier for electrons between insulators was no better than predicting none.", "caveats": ["By our own rule, a cell is partly crystallised if its cations' strongest Bragg peak is over half a perfect crystal's. Glassy ones have 0.15 to 0.4 of it, and some lie between.", "The hybrid's gaps of these glasses can miss those of real films by about 2 eV either way. Silica's is 9.9 eV against a measured 8.9 (Afanas'ev and Stesmans, 2000), and MgO's barriers on GaN are 2.3 eV for holes and 0.1 for electrons, against a measured 1.2 and 2.8 (Supardan and colleagues, 2019)."], "why_null": "On GaN, this method put the conduction edge about 3 eV too low for MgO, and 1.5 eV too high for an oxide of Al and Ti, so it gives no barrier for electrons for insulators like those.", "against_photoemission": "This very pair wasn't compared. In the check's MgO on GaN, the insulator's conduction edge over the channel's valence edge is 2.91 eV below one group's measured value, and the barrier for holes is 1.12 eV above one group's measured value. This design may miss by another amount.", "quench_ps": 13.8, "partly_crystallised": false, "strongest_bragg_peak_of_the_cations": 0.197, "barriers_ev": {"electrons": null, "holes": 2.026}, "r2scan_gap_at_one_k_point_ev": 1.93, "largest_force_left_ev_angstrom": 0.54, "structure_from_learned_potential": {"lattice_angstrom": [[9.567, 5.524, 0.0], [-9.567, 5.524, 0.0], [0.0, 0.0, 48.83]], "sites_fractional": [["Ga", 0.0063, 0.5023, 0.5761], ["Ga", 0.1626, 0.8337, 0.5723], ["Ga", 0.996, 0.9949, 0.5709], ["Ga", 0.1675, 0.3335, 0.5738], ["Ga", 0.3318, 0.671, 0.5733], ["Ga", 0.3316, 0.1665, 0.5776], ["Ga", 0.5005, 0.4997, 0.5742], ["Ga", 0.6627, 0.8299, 0.576], ["Ga", 0.4999, 0.003, 0.5724], ["Ga", 0.6618, 0.3312, 0.5735], ["Ga", 0.8314, 0.6663, 0.5731], ["Ga", 0.8294, 0.1688, 0.5736], ["N", 0.164, 0.6678, 0.5606], ["N", 0.3313, 0.9999, 0.5619], ["N", 0.1643, 0.1626, 0.561], ["N", 0.3341, 0.5049, 0.5615], ["N", 0.5008, 0.8356, 0.5617], ["N", 0.4959, 0.3293, 0.5613], ["N", 0.6674, 0.6689, 0.5612], ["N", 0.8285, 0.9992, 0.5626], ["N", 0.6648, 0.1681, 0.5598], ["N", 0.8344, 0.4983, 0.5635], ["N", 0.996, 0.8299, 0.5592], ["N", 0.9982, 0.3337, 0.562], ["Ga", 0.166, 0.6663, 0.5209], ["Ga", 0.3331, 0.001, 0.5215], ["Ga", 0.1677, 0.1666, 0.5213], ["Ga", 0.3338, 0.5007, 0.5214], ["Ga", 0.5003, 0.8334, 0.5213], ["Ga", 0.4987, 0.3321, 0.5215], ["Ga", 0.6665, 0.6671, 0.5213], ["Ga", 0.8318, 0.9996, 0.5214], ["Ga", 0.6665, 0.1671, 0.5205], ["Ga", 0.834, 0.4996, 0.5219], ["Ga", 0.9996, 0.8326, 0.52], ["Ga", 0.0001, 0.3338, 0.5216], ["N", 0.0, 0.5, 0.5083], ["N", 0.1667, 0.8333, 0.5083], ["N", 0.0, 0.0, 0.5083], ["N", 0.1667, 0.3333, 0.5083], ["N", 0.3333, 0.6667, 0.5083], ["N", 0.3333, 0.1667, 0.5083], ["N", 0.5, 0.5, 0.5083], ["N", 0.6667, 0.8333, 0.5083], ["N", 0.5, 0.0, 0.5083], ["N", 0.6667, 0.3333, 0.5083], ["N", 0.8333, 0.6667, 0.5083], ["N", 0.8333, 0.1667, 0.5083], ["Ga", 0.0, 0.5, 0.4682], ["Ga", 0.1667, 0.8333, 0.4682], ["Ga", 0.0, 0.0, 0.4682], ["Ga", 0.1667, 0.3333, 0.4682], ["Ga", 0.3333, 0.6667, 0.4682], ["Ga", 0.3333, 0.1667, 0.4682], ["Ga", 0.5, 0.5, 0.4682], ["Ga", 0.6667, 0.8333, 0.4682], ["Ga", 0.5, 0.0, 0.4682], ["Ga", 0.6667, 0.3333, 0.4682], ["Ga", 0.8333, 0.6667, 0.4682], ["Ga", 0.8333, 0.1667, 0.4682], ["N", 0.1667, 0.6667, 0.4551], ["N", 0.3333, 1.0, 0.4551], ["N", 0.1667, 0.1667, 0.4551], ["N", 0.3333, 0.5, 0.4551], ["N", 0.5, 0.8333, 0.4551], ["N", 0.5, 0.3333, 0.4551], ["N", 0.6667, 0.6667, 0.4551], ["N", 0.8333, 1.0, 0.4551], ["N", 0.6667, 0.1667, 0.4551], ["N", 0.8333, 0.5, 0.4551], ["N", 0.0, 0.8333, 0.4551], ["N", 1.0, 0.3333, 0.4551], ["Ga", 0.1667, 0.6667, 0.415], ["Ga", 0.3333, 1.0, 0.415], ["Ga", 0.1667, 0.1667, 0.415], ["Ga", 0.3333, 0.5, 0.415], ["Ga", 0.5, 0.8333, 0.415], ["Ga", 0.5, 0.3333, 0.415], ["Ga", 0.6667, 0.6667, 0.415], ["Ga", 0.8333, 1.0, 0.415], ["Ga", 0.6667, 0.1667, 0.415], ["Ga", 0.8333, 0.5, 0.415], ["Ga", 0.0, 0.8333, 0.415], ["Ga", 1.0, 0.3333, 0.415], ["N", 0.0, 0.5, 0.4019], ["N", 0.1667, 0.8333, 0.4019], ["N", 0.0, 0.0, 0.4019], ["N", 0.1667, 0.3333, 0.4019], ["N", 0.3333, 0.6667, 0.4019], ["N", 0.3333, 0.1667, 0.4019], ["N", 0.5, 0.5, 0.4019], ["N", 0.6667, 0.8333, 0.4019], ["N", 0.5, 0.0, 0.4019], ["N", 0.6667, 0.3333, 0.4019], ["N", 0.8333, 0.6667, 0.4019], ["N", 0.8333, 0.1667, 0.4019], ["Ga", 0.0, 0.5, 0.3618], ["Ga", 0.1667, 0.8333, 0.3618], ["Ga", 0.0, 0.0, 0.3618], ["Ga", 0.1667, 0.3333, 0.3618], ["Ga", 0.3333, 0.6667, 0.3618], ["Ga", 0.3333, 0.1667, 0.3618], ["Ga", 0.5, 0.5, 0.3618], ["Ga", 0.6667, 0.8333, 0.3618], ["Ga", 0.5, 0.0, 0.3618], ["Ga", 0.6667, 0.3333, 0.3618], ["Ga", 0.8333, 0.6667, 0.3618], ["Ga", 0.8333, 0.1667, 0.3618], ["N", 0.1667, 0.6667, 0.3487], ["N", 0.3333, 1.0, 0.3487], ["N", 0.1667, 0.1667, 0.3487], ["N", 0.3333, 0.5, 0.3487], ["N", 0.5, 0.8333, 0.3487], ["N", 0.5, 0.3333, 0.3487], ["N", 0.6667, 0.6667, 0.3487], ["N", 0.8333, 1.0, 0.3487], ["N", 0.6667, 0.1667, 0.3487], ["N", 0.8333, 0.5, 0.3487], ["N", 0.0, 0.8333, 0.3487], ["N", 1.0, 0.3333, 0.3487], ["H", 0.3333, 1.0, 0.3278], ["H", 0.1667, 0.1667, 0.3278], ["H", 0.3333, 0.5, 0.3278], ["H", 0.5, 0.8333, 0.3278], ["H", 0.6667, 0.6667, 0.3278], ["H", 0.6667, 0.1667, 0.3278], ["H", 0.8333, 0.5, 0.3278], ["H", 0.0, 0.8333, 0.3278], ["H", 1.0, 0.3333, 0.3278], ["Ga", 0.0041, 0.4997, 0.0013], ["Ga", 0.1776, 0.8393, 0.9994], ["Ga", 0.9937, 0.9908, 0.9981], ["Ga", 0.1713, 0.3358, 0.9996], ["Ga", 0.3354, 0.6661, 0.001], ["Ga", 0.3416, 0.166, 0.9998], ["Ga", 0.5038, 0.4999, 0.9988], ["Ga", 0.6647, 0.8318, 0.0006], ["Ga", 0.5057, 0.0001, 0.0039], ["Ga", 0.673, 0.3318, 0.9976], ["Ga", 0.8376, 0.6648, 0.0014], ["Ga", 0.8374, 0.1673, 0.9994], ["N", 0.1685, 0.6695, 0.0129], ["N", 0.3377, 0.0021, 0.0146], ["N", 0.1674, 0.1627, 0.0094], ["N", 0.3375, 0.4997, 0.0134], ["N", 0.4975, 0.83, 0.0149], ["N", 0.5052, 0.3333, 0.0122], ["N", 0.6706, 0.6664, 0.0131], ["N", 0.8352, 0.9989, 0.013], ["N", 0.6718, 0.1688, 0.0138], ["N", 0.837, 0.498, 0.013], ["N", 0.0077, 0.8344, 0.0125], ["N", 0.0048, 0.3332, 0.0135], ["Ga", 0.167, 0.6675, 0.0531], ["Ga", 0.3334, 0.0002, 0.0539], ["Ga", 0.1665, 0.1659, 0.0521], ["Ga", 0.3343, 0.5, 0.0531], ["Ga", 0.4996, 0.8324, 0.0541], ["Ga", 0.5015, 0.3338, 0.0524], ["Ga", 0.6666, 0.6664, 0.053], ["Ga", 0.8336, 0.0001, 0.0528], ["Ga", 0.6682, 0.1683, 0.0533], ["Ga", 0.8333, 0.499, 0.0531], ["Ga", 0.0015, 0.834, 0.0529], ["Ga", 0.0003, 0.3328, 0.0532], ["N", 0.0, 0.5, 0.0663], ["N", 0.1667, 0.8333, 0.0663], ["N", 0.0, 0.0, 0.0663], ["N", 0.1667, 0.3333, 0.0663], ["N", 0.3333, 0.6667, 0.0663], ["N", 0.3333, 0.1667, 0.0663], ["N", 0.5, 0.5, 0.0663], ["N", 0.6667, 0.8333, 0.0663], ["N", 0.5, 0.0, 0.0663], ["N", 0.6667, 0.3333, 0.0663], ["N", 0.8333, 0.6667, 0.0663], ["N", 0.8333, 0.1667, 0.0663], ["Ga", 0.0, 0.5, 0.1064], ["Ga", 0.1667, 0.8333, 0.1064], ["Ga", 0.0, 0.0, 0.1064], ["Ga", 0.1667, 0.3333, 0.1064], ["Ga", 0.3333, 0.6667, 0.1064], ["Ga", 0.3333, 0.1667, 0.1064], ["Ga", 0.5, 0.5, 0.1064], ["Ga", 0.6667, 0.8333, 0.1064], ["Ga", 0.5, 0.0, 0.1064], ["Ga", 0.6667, 0.3333, 0.1064], ["Ga", 0.8333, 0.6667, 0.1064], ["Ga", 0.8333, 0.1667, 0.1064], ["N", 0.1667, 0.6667, 0.1195], ["N", 0.3333, 1.0, 0.1195], ["N", 0.1667, 0.1667, 0.1195], ["N", 0.3333, 0.5, 0.1195], ["N", 0.5, 0.8333, 0.1195], ["N", 0.5, 0.3333, 0.1195], ["N", 0.6667, 0.6667, 0.1195], ["N", 0.8333, 1.0, 0.1195], ["N", 0.6667, 0.1667, 0.1195], ["N", 0.8333, 0.5, 0.1195], ["N", 0.0, 0.8333, 0.1195], ["N", 1.0, 0.3333, 0.1195], ["Ga", 0.1667, 0.6667, 0.1596], ["Ga", 0.3333, 1.0, 0.1596], ["Ga", 0.1667, 0.1667, 0.1596], ["Ga", 0.3333, 0.5, 0.1596], ["Ga", 0.5, 0.8333, 0.1596], ["Ga", 0.5, 0.3333, 0.1596], ["Ga", 0.6667, 0.6667, 0.1596], ["Ga", 0.8333, 1.0, 0.1596], ["Ga", 0.6667, 0.1667, 0.1596], ["Ga", 0.8333, 0.5, 0.1596], ["Ga", 0.0, 0.8333, 0.1596], ["Ga", 1.0, 0.3333, 0.1596], ["N", 0.0, 0.5, 0.1727], ["N", 0.1667, 0.8333, 0.1727], ["N", 0.0, 0.0, 0.1727], ["N", 0.1667, 0.3333, 0.1727], ["N", 0.3333, 0.6667, 0.1727], ["N", 0.3333, 0.1667, 0.1727], ["N", 0.5, 0.5, 0.1727], ["N", 0.6667, 0.8333, 0.1727], ["N", 0.5, 0.0, 0.1727], ["N", 0.6667, 0.3333, 0.1727], ["N", 0.8333, 0.6667, 0.1727], ["N", 0.8333, 0.1667, 0.1727], ["Ga", 0.0, 0.5, 0.2128], ["Ga", 0.1667, 0.8333, 0.2128], ["Ga", 0.0, 0.0, 0.2128], ["Ga", 0.1667, 0.3333, 0.2128], ["Ga", 0.3333, 0.6667, 0.2128], ["Ga", 0.3333, 0.1667, 0.2128], ["Ga", 0.5, 0.5, 0.2128], ["Ga", 0.6667, 0.8333, 0.2128], ["Ga", 0.5, 0.0, 0.2128], ["Ga", 0.6667, 0.3333, 0.2128], ["Ga", 0.8333, 0.6667, 0.2128], ["Ga", 0.8333, 0.1667, 0.2128], ["N", 0.1667, 0.6667, 0.2259], ["N", 0.3333, 1.0, 0.2259], ["N", 0.1667, 0.1667, 0.2259], ["N", 0.3333, 0.5, 0.2259], ["N", 0.5, 0.8333, 0.2259], ["N", 0.5, 0.3333, 0.2259], ["N", 0.6667, 0.6667, 0.2259], ["N", 0.8333, 1.0, 0.2259], ["N", 0.6667, 0.1667, 0.2259], ["N", 0.8333, 0.5, 0.2259], ["N", 0.0, 0.8333, 0.2259], ["N", 1.0, 0.3333, 0.2259], ["H", 0.3333, 1.0, 0.2468], ["H", 0.1667, 0.1667, 0.2468], ["H", 0.3333, 0.5, 0.2468], ["H", 0.5, 0.8333, 0.2468], ["H", 0.6667, 0.6667, 0.2468], ["H", 0.6667, 0.1667, 0.2468], ["H", 0.8333, 0.5, 0.2468], ["H", 0.0, 0.8333, 0.2468], ["H", 1.0, 0.3333, 0.2468], ["O", 0.0263, 0.4873, 0.9622], ["O", 0.5432, 0.3356, 0.8478], ["O", 0.862, 0.0699, 0.7505], ["O", 0.6812, 0.212, 0.7629], ["Mg", 0.0372, 0.7317, 0.8539], ["O", 0.3123, 0.7111, 0.6105], ["Mg", 0.6193, 0.4603, 0.6389], ["O", 0.2937, 0.6377, 0.9634], ["O", 0.9879, 0.1569, 0.8608], ["O", 0.5212, 0.8518, 0.6548], ["O", 0.9909, 0.5357, 0.8697], ["O", 0.291, 0.4374, 0.7018], ["Mg", 0.5261, 0.9555, 0.8862], ["Mg", 0.3422, 0.7548, 0.8072], ["O", 0.0436, 0.7897, 0.7766], ["P", 0.0964, 0.9241, 0.904], ["O", 0.5945, 0.6698, 0.6576], ["Mg", 0.6854, 0.7175, 0.7298], ["O", 0.7532, 0.7501, 0.9277], ["O", 0.6773, 0.5656, 0.7065], ["O", 0.8637, 0.6728, 0.9637], ["O", 0.6928, 0.3459, 0.9603], ["O", 0.4154, 0.0202, 0.9211], ["O", 0.9905, 0.0986, 0.7059], ["Mg", 0.3777, 0.1535, 0.8965], ["O", 0.126, 0.8344, 0.6103], ["O", 0.5012, 0.0008, 0.9655], ["Mg", 0.6589, 0.1961, 0.7239], ["O", 0.2933, 0.6656, 0.7196], ["O", 0.2207, 0.5612, 0.7927], ["Mg", 0.1906, 0.9007, 0.8045], ["P", 0.6012, 0.2329, 0.8484], ["O", 0.8085, 0.7265, 0.8011], ["O", 0.4941, 0.044, 0.7054], ["P", 0.1241, 0.4867, 0.7693], ["Mg", 0.6765, 0.0014, 0.9469], ["O", 0.1996, 0.7478, 0.8334], ["O", 0.8428, 0.7874, 0.7523], ["O", 0.7528, 0.8958, 0.7102], ["O", 0.9399, 0.9309, 0.9609], ["O", 0.2451, 0.5216, 0.6457], ["O", 0.9864, 0.3516, 0.775], ["O", 0.1403, 0.1308, 0.6617], ["O", 0.7632, 0.4762, 0.8944], ["O", 0.2285, 0.1665, 0.8646], ["Mg", 0.5381, 0.3566, 0.9439], ["P", 0.9926, 0.8262, 0.6221], ["O", 0.8301, 0.6713, 0.8508], ["O", 0.9859, 0.9575, 0.6105], ["Mg", 0.1313, 0.1459, 0.6235], ["O", 0.1462, 0.8548, 0.884], ["O", 0.4581, 0.3491, 0.9074], ["O", 0.8153, 0.5604, 0.7691], ["O", 0.2895, 0.5037, 0.8691], ["Mg", 0.8437, 0.328, 0.9432], ["P", 0.093, 0.146, 0.8786], ["Mg", 0.4847, 0.0917, 0.7874], ["O", 0.7861, 0.1691, 0.6108], ["O", 0.7692, 0.0343, 0.8073], ["O", 0.1797, 0.322, 0.6097], ["O", 0.8609, 0.6941, 0.6116], ["Mg", 0.3501, 0.4357, 0.632], ["P", 0.6305, 0.8103, 0.6451], ["O", 0.0578, 0.5225, 0.6136], ["O", 0.4117, 0.7538, 0.8766], ["P", 0.1691, 0.5035, 0.9512], ["Mg", 0.8478, 0.421, 0.7558], ["Mg", 0.6466, 0.0138, 0.6785], ["Mg", 0.9504, 0.9784, 0.6723], ["Mg", 0.2952, 0.396, 0.9155], ["O", 0.2289, 0.8806, 0.7101], ["O", 0.5999, 0.1722, 0.8211], ["O", 0.6846, 0.0223, 0.9092], ["Mg", 0.8223, 0.127, 0.8826], ["O", 0.3292, 0.1433, 0.702], ["O", 0.8714, 0.3249, 0.9017], ["O", 0.6233, 0.8282, 0.9651], ["O", 0.3337, 0.9916, 0.6654], ["O", 0.239, 0.8895, 0.9617], ["Mg", 0.0948, 0.757, 0.6798], ["O", 0.4788, 0.6047, 0.7297], ["O", 0.7659, 0.3976, 0.7159], ["O", 0.1804, 0.3747, 0.9617], ["O", 0.0079, 0.9794, 0.8877], ["O", 0.9325, 0.6404, 0.7002], ["O", 0.0177, 0.8811, 0.8294], ["Mg", 0.497, 0.5169, 0.688], ["Mg", 0.6033, 0.4874, 0.8792], ["Mg", 0.3436, 0.2191, 0.8323], ["O", 0.653, 0.3015, 0.6127], ["O", 0.1694, 0.499, 0.9208], ["O", 0.5187, 0.495, 0.6101], ["Mg", 0.3747, 0.8811, 0.6382], ["O", 0.7784, 0.1285, 0.707], ["O", 0.1265, 0.2324, 0.9041], ["P", 0.8589, 0.7867, 0.8306], ["O", 0.3897, 0.1531, 0.9617], ["O", 0.8292, 0.1693, 0.9626], ["O", 0.3261, 0.1025, 0.8036], ["O", 0.1846, 0.7081, 0.651], ["P", 0.3218, 0.5483, 0.7248], ["O", 0.5522, 0.6231, 0.8658], ["O", 0.2187, 0.4496, 0.7487], ["O", 0.4382, 0.3721, 0.6599], ["O", 0.5146, 0.1262, 0.871], ["O", 0.7704, 0.9352, 0.6552], ["O", 0.7724, 0.8573, 0.8379], ["O", 0.4421, 0.599, 0.911], ["P", 0.3476, 0.0164, 0.6973], ["P", 0.8853, 0.7162, 0.7733], ["P", 0.8471, 0.0478, 0.7204], ["O", 0.7493, 0.4739, 0.6671], ["P", 0.1919, 0.6041, 0.6311], ["O", 0.5199, 0.0353, 0.6112], ["Mg", 0.2224, 0.7759, 0.747], ["O", 0.2056, 0.0481, 0.9188], ["O", 0.6319, 0.8069, 0.6134], ["O", 0.5382, 0.8205, 0.8183], ["Mg", 0.3375, 0.1706, 0.6547], ["P", 0.4304, 0.6234, 0.88], ["O", 0.673, 0.9987, 0.8552], ["O", 0.9964, 0.8343, 0.6532], ["P", 0.879, 0.7916, 0.9451], ["O", 0.7646, 0.3185, 0.8568], ["Mg", 0.8168, 0.1616, 0.7787], ["Mg", 0.2037, 0.6225, 0.8632], ["P", 0.6804, 0.93, 0.8286], ["P", 0.7835, 0.5193, 0.6969], ["P", 0.8528, 0.4231, 0.8823], ["Mg", 0.5632, 0.67, 0.9423], ["O", 0.0756, 0.5733, 0.753], ["O", 0.9948, 0.8054, 0.9237], ["O", 0.6496, 0.1573, 0.6536], ["O", 0.3411, 0.8839, 0.7786], ["Mg", 0.1922, 0.2275, 0.6969], ["O", 0.5028, 0.4938, 0.9616], ["P", 0.6571, 0.1683, 0.6232], ["P", 0.3797, 0.0115, 0.9513], ["O", 0.3066, 0.1477, 0.6142]]}, "structure_after_r2scan": {"lattice_angstrom": [[9.567, 5.524, 0.0], [-9.567, 5.524, 0.0], [0.0, 0.0, 48.83]], "sites_fractional": [["Ga", 0.0054, 0.5016, 0.5763], ["Ga", 0.1625, 0.8331, 0.5726], ["Ga", 0.9956, 0.9937, 0.5712], ["Ga", 0.1694, 0.3344, 0.5741], ["Ga", 0.3313, 0.6704, 0.5738], ["Ga", 0.3304, 0.1649, 0.578], ["Ga", 0.5018, 0.4984, 0.5746], ["Ga", 0.6612, 0.8287, 0.5767], ["Ga", 0.4995, 0.0021, 0.5729], ["Ga", 0.6617, 0.3301, 0.574], ["Ga", 0.8316, 0.666, 0.5732], ["Ga", 0.8292, 0.1672, 0.5739], ["N", 0.1637, 0.667, 0.5607], ["N", 0.3314, 0.9992, 0.5619], ["N", 0.1638, 0.1622, 0.5611], ["N", 0.336, 0.5056, 0.5615], ["N", 0.5, 0.8349, 0.5619], ["N", 0.4959, 0.3275, 0.5614], ["N", 0.6676, 0.6692, 0.5613], ["N", 0.8276, 0.9977, 0.5627], ["N", 0.6649, 0.1673, 0.5601], ["N", 0.8337, 0.4971, 0.5633], ["N", 0.9965, 0.8296, 0.5591], ["N", 0.9984, 0.3329, 0.5622], ["Ga", 0.1661, 0.6664, 0.5211], ["Ga", 0.3331, 0.001, 0.5217], ["Ga", 0.1676, 0.1666, 0.5215], ["Ga", 0.3341, 0.501, 0.5217], ["Ga", 0.5002, 0.8334, 0.5216], ["Ga", 0.4987, 0.3318, 0.5218], ["Ga", 0.6665, 0.6673, 0.5216], ["Ga", 0.8316, 0.9993, 0.5218], ["Ga", 0.6664, 0.1671, 0.5207], ["Ga", 0.8338, 0.4994, 0.5221], ["Ga", 0.9997, 0.8327, 0.5201], ["Ga", 0.0002, 0.3337, 0.5219], ["N", 0.0, 0.5, 0.5083], ["N", 0.1667, 0.8333, 0.5083], ["N", 0.0, 0.0, 0.5083], ["N", 0.1667, 0.3333, 0.5083], ["N", 0.3333, 0.6667, 0.5083], ["N", 0.3333, 0.1667, 0.5083], ["N", 0.5, 0.5, 0.5083], ["N", 0.6667, 0.8333, 0.5083], ["N", 0.5, 0.0, 0.5083], ["N", 0.6667, 0.3333, 0.5083], ["N", 0.8333, 0.6667, 0.5083], ["N", 0.8333, 0.1667, 0.5083], ["Ga", 0.0, 0.5, 0.4682], ["Ga", 0.1667, 0.8333, 0.4682], ["Ga", 0.0, 0.0, 0.4682], ["Ga", 0.1667, 0.3333, 0.4682], ["Ga", 0.3333, 0.6667, 0.4682], ["Ga", 0.3333, 0.1667, 0.4682], ["Ga", 0.5, 0.5, 0.4682], ["Ga", 0.6667, 0.8333, 0.4682], ["Ga", 0.5, 0.0, 0.4682], ["Ga", 0.6667, 0.3333, 0.4682], ["Ga", 0.8333, 0.6667, 0.4682], ["Ga", 0.8333, 0.1667, 0.4682], ["N", 0.1667, 0.6667, 0.4551], ["N", 0.3333, 1.0, 0.4551], ["N", 0.1667, 0.1667, 0.4551], ["N", 0.3333, 0.5, 0.4551], ["N", 0.5, 0.8333, 0.4551], ["N", 0.5, 0.3333, 0.4551], ["N", 0.6667, 0.6667, 0.4551], ["N", 0.8333, 1.0, 0.4551], ["N", 0.6667, 0.1667, 0.4551], ["N", 0.8333, 0.5, 0.4551], ["N", 0.0, 0.8333, 0.4551], ["N", 1.0, 0.3333, 0.4551], ["Ga", 0.1667, 0.6667, 0.415], ["Ga", 0.3333, 1.0, 0.415], ["Ga", 0.1667, 0.1667, 0.415], ["Ga", 0.3333, 0.5, 0.415], ["Ga", 0.5, 0.8333, 0.415], ["Ga", 0.5, 0.3333, 0.415], ["Ga", 0.6667, 0.6667, 0.415], ["Ga", 0.8333, 1.0, 0.415], ["Ga", 0.6667, 0.1667, 0.415], ["Ga", 0.8333, 0.5, 0.415], ["Ga", 0.0, 0.8333, 0.415], ["Ga", 1.0, 0.3333, 0.415], ["N", 0.0, 0.5, 0.4019], ["N", 0.1667, 0.8333, 0.4019], ["N", 0.0, 0.0, 0.4019], ["N", 0.1667, 0.3333, 0.4019], ["N", 0.3333, 0.6667, 0.4019], ["N", 0.3333, 0.1667, 0.4019], ["N", 0.5, 0.5, 0.4019], ["N", 0.6667, 0.8333, 0.4019], ["N", 0.5, 0.0, 0.4019], ["N", 0.6667, 0.3333, 0.4019], ["N", 0.8333, 0.6667, 0.4019], ["N", 0.8333, 0.1667, 0.4019], ["Ga", 0.0, 0.5, 0.3618], ["Ga", 0.1667, 0.8333, 0.3618], ["Ga", 0.0, 0.0, 0.3618], ["Ga", 0.1667, 0.3333, 0.3618], ["Ga", 0.3333, 0.6667, 0.3618], ["Ga", 0.3333, 0.1667, 0.3618], ["Ga", 0.5, 0.5, 0.3618], ["Ga", 0.6667, 0.8333, 0.3618], ["Ga", 0.5, 0.0, 0.3618], ["Ga", 0.6667, 0.3333, 0.3618], ["Ga", 0.8333, 0.6667, 0.3618], ["Ga", 0.8333, 0.1667, 0.3618], ["N", 0.1667, 0.6667, 0.3487], ["N", 0.3333, 1.0, 0.3487], ["N", 0.1667, 0.1667, 0.3487], ["N", 0.3333, 0.5, 0.3487], ["N", 0.5, 0.8333, 0.3487], ["N", 0.5, 0.3333, 0.3487], ["N", 0.6667, 0.6667, 0.3487], ["N", 0.8333, 1.0, 0.3487], ["N", 0.6667, 0.1667, 0.3487], ["N", 0.8333, 0.5, 0.3487], ["N", 0.0, 0.8333, 0.3487], ["N", 1.0, 0.3333, 0.3487], ["H", 0.3333, 1.0, 0.3278], ["H", 0.1667, 0.1667, 0.3278], ["H", 0.3333, 0.5, 0.3278], ["H", 0.5, 0.8333, 0.3278], ["H", 0.6667, 0.6667, 0.3278], ["H", 0.6667, 0.1667, 0.3278], ["H", 0.8333, 0.5, 0.3278], ["H", 0.0, 0.8333, 0.3278], ["H", 1.0, 0.3333, 0.3278], ["Ga", 0.0015, 0.5005, 0.0011], ["Ga", 0.1773, 0.8414, 0.999], ["Ga", 0.9932, 0.9934, 0.9983], ["Ga", 0.1692, 0.3371, 0.0004], ["Ga", 0.3327, 0.6661, 0.0011], ["Ga", 0.3402, 0.1684, 0.9999], ["Ga", 0.5036, 0.503, 0.9995], ["Ga", 0.6638, 0.8349, 0.0007], ["Ga", 0.5045, 0.0018, 0.0034], ["Ga", 0.6704, 0.3332, 0.9968], ["Ga", 0.8367, 0.6676, 0.0009], ["Ga", 0.8371, 0.1704, 0.9999], ["N", 0.1666, 0.6711, 0.0129], ["N", 0.337, 0.004, 0.0144], ["N", 0.1665, 0.1643, 0.0099], ["N", 0.3366, 0.5012, 0.0138], ["N", 0.4953, 0.8314, 0.0148], ["N", 0.5042, 0.335, 0.0124], ["N", 0.6711, 0.67, 0.0132], ["N", 0.8348, 0.0011, 0.0132], ["N", 0.67, 0.1707, 0.0137], ["N", 0.8347, 0.4999, 0.0125], ["N", 0.0074, 0.8361, 0.0123], ["N", 0.0036, 0.3356, 0.0141], ["Ga", 0.1666, 0.6677, 0.053], ["Ga", 0.3334, 0.0003, 0.0537], ["Ga", 0.1663, 0.166, 0.0521], ["Ga", 0.3343, 0.5003, 0.0533], ["Ga", 0.4993, 0.8327, 0.054], ["Ga", 0.5015, 0.3339, 0.0524], ["Ga", 0.6669, 0.667, 0.053], ["Ga", 0.8335, 0.0004, 0.0529], ["Ga", 0.6678, 0.1685, 0.0531], ["Ga", 0.8328, 0.4991, 0.0527], ["Ga", 0.0015, 0.834, 0.0526], ["Ga", 0.0001, 0.3332, 0.0534], ["N", 0.0, 0.5, 0.0663], ["N", 0.1667, 0.8333, 0.0663], ["N", 0.0, 0.0, 0.0663], ["N", 0.1667, 0.3333, 0.0663], ["N", 0.3333, 0.6667, 0.0663], ["N", 0.3333, 0.1667, 0.0663], ["N", 0.5, 0.5, 0.0663], ["N", 0.6667, 0.8333, 0.0663], ["N", 0.5, 0.0, 0.0663], ["N", 0.6667, 0.3333, 0.0663], ["N", 0.8333, 0.6667, 0.0663], ["N", 0.8333, 0.1667, 0.0663], ["Ga", 0.0, 0.5, 0.1064], ["Ga", 0.1667, 0.8333, 0.1064], ["Ga", 0.0, 0.0, 0.1064], ["Ga", 0.1667, 0.3333, 0.1064], ["Ga", 0.3333, 0.6667, 0.1064], ["Ga", 0.3333, 0.1667, 0.1064], ["Ga", 0.5, 0.5, 0.1064], ["Ga", 0.6667, 0.8333, 0.1064], ["Ga", 0.5, 0.0, 0.1064], ["Ga", 0.6667, 0.3333, 0.1064], ["Ga", 0.8333, 0.6667, 0.1064], ["Ga", 0.8333, 0.1667, 0.1064], ["N", 0.1667, 0.6667, 0.1195], ["N", 0.3333, 1.0, 0.1195], ["N", 0.1667, 0.1667, 0.1195], ["N", 0.3333, 0.5, 0.1195], ["N", 0.5, 0.8333, 0.1195], ["N", 0.5, 0.3333, 0.1195], ["N", 0.6667, 0.6667, 0.1195], ["N", 0.8333, 1.0, 0.1195], ["N", 0.6667, 0.1667, 0.1195], ["N", 0.8333, 0.5, 0.1195], ["N", 0.0, 0.8333, 0.1195], ["N", 1.0, 0.3333, 0.1195], ["Ga", 0.1667, 0.6667, 0.1596], ["Ga", 0.3333, 1.0, 0.1596], ["Ga", 0.1667, 0.1667, 0.1596], ["Ga", 0.3333, 0.5, 0.1596], ["Ga", 0.5, 0.8333, 0.1596], ["Ga", 0.5, 0.3333, 0.1596], ["Ga", 0.6667, 0.6667, 0.1596], ["Ga", 0.8333, 1.0, 0.1596], ["Ga", 0.6667, 0.1667, 0.1596], ["Ga", 0.8333, 0.5, 0.1596], ["Ga", 0.0, 0.8333, 0.1596], ["Ga", 1.0, 0.3333, 0.1596], ["N", 0.0, 0.5, 0.1727], ["N", 0.1667, 0.8333, 0.1727], ["N", 0.0, 0.0, 0.1727], ["N", 0.1667, 0.3333, 0.1727], ["N", 0.3333, 0.6667, 0.1727], ["N", 0.3333, 0.1667, 0.1727], ["N", 0.5, 0.5, 0.1727], ["N", 0.6667, 0.8333, 0.1727], ["N", 0.5, 0.0, 0.1727], ["N", 0.6667, 0.3333, 0.1727], ["N", 0.8333, 0.6667, 0.1727], ["N", 0.8333, 0.1667, 0.1727], ["Ga", 0.0, 0.5, 0.2128], ["Ga", 0.1667, 0.8333, 0.2128], ["Ga", 0.0, 0.0, 0.2128], ["Ga", 0.1667, 0.3333, 0.2128], ["Ga", 0.3333, 0.6667, 0.2128], ["Ga", 0.3333, 0.1667, 0.2128], ["Ga", 0.5, 0.5, 0.2128], ["Ga", 0.6667, 0.8333, 0.2128], ["Ga", 0.5, 0.0, 0.2128], ["Ga", 0.6667, 0.3333, 0.2128], ["Ga", 0.8333, 0.6667, 0.2128], ["Ga", 0.8333, 0.1667, 0.2128], ["N", 0.1667, 0.6667, 0.2259], ["N", 0.3333, 1.0, 0.2259], ["N", 0.1667, 0.1667, 0.2259], ["N", 0.3333, 0.5, 0.2259], ["N", 0.5, 0.8333, 0.2259], ["N", 0.5, 0.3333, 0.2259], ["N", 0.6667, 0.6667, 0.2259], ["N", 0.8333, 1.0, 0.2259], ["N", 0.6667, 0.1667, 0.2259], ["N", 0.8333, 0.5, 0.2259], ["N", 0.0, 0.8333, 0.2259], ["N", 1.0, 0.3333, 0.2259], ["H", 0.3333, 1.0, 0.2468], ["H", 0.1667, 0.1667, 0.2468], ["H", 0.3333, 0.5, 0.2468], ["H", 0.5, 0.8333, 0.2468], ["H", 0.6667, 0.6667, 0.2468], ["H", 0.6667, 0.1667, 0.2468], ["H", 0.8333, 0.5, 0.2468], ["H", 0.0, 0.8333, 0.2468], ["H", 1.0, 0.3333, 0.2468], ["O", 0.0177, 0.4848, 0.9626], ["O", 0.5354, 0.3641, 0.8475], ["O", 0.864, 0.0965, 0.7502], ["O", 0.6745, 0.2363, 0.7635], ["Mg", 0.0186, 0.746, 0.8487], ["O", 0.3092, 0.7064, 0.611], ["Mg", 0.6143, 0.4377, 0.6387], ["O", 0.2856, 0.6334, 0.964], ["O", 0.9833, 0.1663, 0.8601], ["O", 0.5147, 0.8588, 0.6552], ["O", 0.9862, 0.5652, 0.8671], ["O", 0.2684, 0.4028, 0.7026], ["Mg", 0.536, 0.999, 0.8886], ["Mg", 0.3377, 0.7859, 0.8063], ["O", 0.0442, 0.8469, 0.773], ["P", 0.0906, 0.9257, 0.902], ["O", 0.5493, 0.6516, 0.6558], ["Mg", 0.6566, 0.7299, 0.726], ["O", 0.7517, 0.7654, 0.9276], ["O", 0.6701, 0.5846, 0.7042], ["O", 0.8582, 0.6803, 0.9631], ["O", 0.6828, 0.345, 0.9594], ["O", 0.416, 0.0338, 0.9207], ["O", 0.9613, 0.0693, 0.7055], ["Mg", 0.371, 0.1759, 0.8953], ["O", 0.1301, 0.8362, 0.6104], ["O", 0.5005, 0.0087, 0.965], ["Mg", 0.6613, 0.2171, 0.7237], ["O", 0.2255, 0.6126, 0.703], ["O", 0.2202, 0.5911, 0.7903], ["Mg", 0.1919, 0.9438, 0.8057], ["P", 0.5947, 0.2624, 0.8481], ["O", 0.8151, 0.8006, 0.7953], ["O", 0.4966, 0.0556, 0.7069], ["P", 0.1248, 0.5297, 0.7661], ["Mg", 0.6805, 0.0072, 0.9465], ["O", 0.1967, 0.783, 0.8321], ["O", 0.8245, 0.783, 0.7459], ["O", 0.7022, 0.9164, 0.7141], ["O", 0.9415, 0.9391, 0.961], ["O", 0.2366, 0.5151, 0.6462], ["O", 0.9789, 0.4005, 0.7716], ["O", 0.1314, 0.1244, 0.6619], ["O", 0.7615, 0.512, 0.8922], ["O", 0.2253, 0.1804, 0.8638], ["Mg", 0.5306, 0.365, 0.9431], ["P", 0.9946, 0.826, 0.622], ["O", 0.8164, 0.6907, 0.8419], ["O", 0.9884, 0.9588, 0.6101], ["Mg", 0.1317, 0.1495, 0.6237], ["O", 0.1306, 0.8467, 0.8823], ["O", 0.4505, 0.3711, 0.9066], ["O", 0.8351, 0.6022, 0.7762], ["O", 0.2842, 0.5454, 0.8711], ["Mg", 0.8214, 0.3104, 0.9401], ["P", 0.0863, 0.1516, 0.8777], ["Mg", 0.4813, 0.1261, 0.7872], ["O", 0.7846, 0.162, 0.6112], ["O", 0.7691, 0.0745, 0.8081], ["O", 0.1924, 0.3287, 0.6098], ["O", 0.8648, 0.6941, 0.6108], ["Mg", 0.3628, 0.4506, 0.6326], ["P", 0.6115, 0.8015, 0.6456], ["O", 0.0531, 0.5183, 0.6137], ["O", 0.418, 0.7955, 0.8793], ["P", 0.1597, 0.4985, 0.9522], ["Mg", 0.8215, 0.4432, 0.7586], ["Mg", 0.6348, 0.0109, 0.682], ["Mg", 0.9447, 0.9642, 0.6705], ["Mg", 0.283, 0.4192, 0.9085], ["O", 0.2365, 0.8812, 0.712], ["O", 0.59, 0.1968, 0.8214], ["O", 0.7006, 0.0815, 0.9113], ["Mg", 0.8303, 0.165, 0.8817], ["O", 0.3168, 0.1368, 0.7038], ["O", 0.8713, 0.3598, 0.8996], ["O", 0.6209, 0.8345, 0.9654], ["O", 0.339, 0.9961, 0.6666], ["O", 0.2393, 0.895, 0.9613], ["Mg", 0.1169, 0.7025, 0.6893], ["O", 0.4465, 0.6206, 0.7209], ["O", 0.7516, 0.4204, 0.7192], ["O", 0.17, 0.3712, 0.9631], ["O", 0.0043, 0.984, 0.8859], ["O", 0.928, 0.6508, 0.7], ["O", 0.014, 0.9136, 0.8284], ["Mg", 0.4815, 0.5079, 0.687], ["Mg", 0.5938, 0.5133, 0.8787], ["Mg", 0.3392, 0.2576, 0.8312], ["O", 0.6551, 0.298, 0.6133], ["O", 0.1599, 0.4962, 0.9218], ["O", 0.5269, 0.4913, 0.6102], ["Mg", 0.3622, 0.88, 0.6381], ["O", 0.7889, 0.1599, 0.7061], ["O", 0.119, 0.2357, 0.9036], ["P", 0.8545, 0.8241, 0.8266], ["O", 0.3838, 0.158, 0.9615], ["O", 0.8278, 0.1724, 0.9635], ["O", 0.3234, 0.1436, 0.8025], ["O", 0.1774, 0.7039, 0.6509], ["P", 0.2856, 0.5349, 0.7172], ["O", 0.5469, 0.6552, 0.8663], ["O", 0.2067, 0.4764, 0.7458], ["O", 0.436, 0.3647, 0.6595], ["O", 0.5147, 0.1594, 0.8717], ["O", 0.7541, 0.9047, 0.6582], ["O", 0.7684, 0.8894, 0.8374], ["O", 0.4398, 0.6269, 0.9117], ["P", 0.3473, 0.0184, 0.6983], ["P", 0.884, 0.7545, 0.771], ["P", 0.8327, 0.0615, 0.7206], ["O", 0.7422, 0.4717, 0.6686], ["P", 0.1869, 0.5997, 0.6314], ["O", 0.5179, 0.0331, 0.6116], ["Mg", 0.1957, 0.8346, 0.7522], ["O", 0.2028, 0.0495, 0.9162], ["O", 0.6236, 0.8081, 0.6139], ["O", 0.5359, 0.8592, 0.8189], ["Mg", 0.3283, 0.1651, 0.655], ["P", 0.4298, 0.6609, 0.8812], ["O", 0.6752, 0.0319, 0.8565], ["O", 0.9922, 0.8323, 0.6525], ["P", 0.8775, 0.8012, 0.9447], ["O", 0.7583, 0.3499, 0.8555], ["Mg", 0.8207, 0.1948, 0.7777], ["Mg", 0.2079, 0.6828, 0.866], ["P", 0.6791, 0.9672, 0.829], ["P", 0.7771, 0.5343, 0.6972], ["P", 0.8494, 0.4561, 0.8804], ["Mg", 0.5606, 0.6746, 0.9428], ["O", 0.098, 0.6319, 0.7501], ["O", 0.9914, 0.8133, 0.9231], ["O", 0.6519, 0.1547, 0.6541], ["O", 0.3357, 0.9225, 0.7803], ["Mg", 0.169, 0.1999, 0.6985], ["O", 0.5076, 0.5035, 0.9626], ["P", 0.6567, 0.1626, 0.6237], ["P", 0.3788, 0.0193, 0.9509], ["O", 0.304, 0.1434, 0.6144]]}, "definitions": "The barrier for holes is the channel's valence edge less the insulator's, and that for electrons is the insulator's conduction edge less the channel's. By our own rule, the glass's valence edge passes over one filled level for every 20 anions, which in oxides usually puts it 0.2 to 0.7 eV under the highest, and with nitrogen can put it further. Its conduction edge passes over up to as many empty levels that are spread over fewer than ten atoms.", "run_times": ["r²SCAN and HSE06 on the channel's crystal (4 atoms): 11 s on 16 vCPUs (Intel Xeon).", "melt, quench and vibrations of the glass with PET-MAD, 6 runs (117 atoms): 2,552 to 2,746 s each on 4 vCPUs (AMD EPYC).", "r²SCAN relaxation of the glass in the DFT code, 6 runs (117 atoms): 123 to 1,277 s each on 16 vCPUs (AMD EPYC, Intel Xeon).", "levels of the glass in the DFT code, once with HSE06 and twice with dielectric-dependent PBE0, 6 runs (117 atoms): 252 to 378 s each on 16 vCPUs (AMD EPYC, Intel Xeon).", "melt and quench of the insulator on the channel with PET-MAD, 10 runs (307 atoms): 865 to 2,162 s each on 16 vCPUs (AMD EPYC, Intel Xeon).", "r²SCAN relaxation of the stack in the DFT code, 10 runs (397 atoms): 474 to 1,137 s each on 16 vCPUs (Intel Xeon)."]}